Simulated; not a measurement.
{"formula": "Sr2Ag6Zn", "space_group": "P-3m1", "property": "optical response and colour of a metal", "method": {"name": "r²SCAN", "program": "dft", "known_error": "In our tests on 21 metals, its reflectance near 633 nm missed the measured one by 4 percentage points in the median, but by 19 to 28 in copper, TiN and AuAl₂, and in an earlier test by 38 in VN."}, "notes": ["The spectrum is that of independent particles, without local fields or spin–orbit coupling. The free electrons' damping isn't calculated, but taken as 0.1 eV. The transitions between bands are smeared by 0.1 eV, and their lifetimes, which would smooth peaks and dips, are left out.", "A reflectance is a flat surface's at normal incidence, and the colour is that of its mirror reflection in daylight. They and ε are means over polarisations. The film is free-standing and has that mean ε, and the sunlight is AM1.5G. The sphere is far smaller than the wavelength, and a value for a range is a mean over photon energy.", "r²SCAN puts the filled d bands of Ag too high, so any transitions from them begin too low, in a true metal by some tenths of an eV.", "The lowest plasmon is taken as the first energy at which ε₁ rises through zero with an ε₂ under 2, or under 5 if that zero is sharp. The strongest peak of energy loss can lie far higher. Over 8 eV ε₁ often grazes zero, so the plasmon can be many eV wide, and another zero could have counted. Its energy hasn't been tested against measurement."], "structure": {"cell": {"a": 6.079, "c": 6.207}, "sites": [["Sr", "2d", "1/3", "2/3", 0.1533], ["Ag", "6i", 0.1736, 0.8264, 0.6748], ["Zn", "1a", 0, 0, 0]], "relaxed_in": "r²SCAN", "starting_structure": "a calculated one from the Alexandria database"}, "values": {"unscreened_plasma_energy_of_free_electrons_eV": 3.98, "polarisation_of_plasmon_and_onset": "none, as they are those of the mean ε", "lowest_plasmon_eV": 8.13, "interband_onset_eV": null, "reflectance_percent": {"450 nm": 72, "550 nm": 77, "633 nm": 78, "650 nm": 77}, "permittivity_at_633_nm": {"ε1": -15, "ε2": 11}, "interband_ε2": {"0.5 eV": 120, "0.75 eV": 65, "1 eV": 39, "1.25 eV": 26, "1.5 eV": 17, "2 eV": 9.9, "3 eV": 3.3, "5 eV": 3.6}, "plasmonic_quality_−ε1/ε2_at_633_nm": 1.4, "colour_CIELAB": {"L*": 90, "a*": -2, "b*": 4, "C*": 4}, "sunlight_absorbed_by_an_opaque_piece_percent": 22, "daylight_through_a_10_nm_film_percent": 38, "width_of_hyperbolic_range_eV": 0.0, "absorption_of_a_small_sphere_in_water_um2_per_um3": {"400 to 700 nm": 31, "700 to 1350 nm": 3.3}, "mean_interband_ε2_from_800_to_2500_nm": 48}, "ground_state": {"method": "r²SCAN", "program": "dft", "energy_above_hull_meV_per_atom": 58, "magnetic_order": "none"}, "notes_on_the_results": {"notes": ["The free electrons' plasma energy is 3.98 eV (3.9 across c and 4.1 along c). The mean ε₁ first rises through zero at 4.10 eV, but with an ε₂ of 2.4 that is too damped to count as a plasmon. With such a loss a zero counts only if its width is under a fifth of its energy, and this one's width is 2.38 eV. The lowest zero that is sharp, or has little loss, is the plasmon at 8.13 eV. By axis, the lowest plasmons are: none under 8 eV (a zero at 4.23 eV is too damped) across c and 3.89 eV along c.", "Up to 8 eV, the mean ε₂ of the transitions between bands has a local peak of 3.7 at 6.0 eV. It is already over 1 at 0.3 eV, the lowest energy that is looked at, so no onset is given. A clear window, in which it stays under 1 just above the plasmon, is looked for only where the plasmon lies under 5 eV.", "At 633 nm, depending on the polarisation, it reflects 75% across c and 82% along c, a contrast of 7 points.", "Between 0.5 and 5 eV, a small sphere of it in water absorbs with its most prominent peak at 3.51 eV, where its cross-section for each volume is 171 μm² per μm³ and ε is −3.3 + 1.9i for the polarisation that absorbs most. The sphere's plasmon needs ε₁ near −3.5 and a small ε₂.", "From 5.47 eV to 5.98 eV, ε₁ is negative for one polarisation and positive for another, and that is the widest of several such stretches. But to count as hyperbolic it has to be larger in size than ε₂ in both, and no such range is 0.05 eV wide. Within that stretch it comes nearest at 5.60 eV, where ε is −0.21 + 3.4i across c and 0.86 + 3.8i along c."]}, "run_times": {"this_property": ["r²SCAN single point with independent-particle optics (9 atoms, 336 k-points, 141 bands, k·p interpolation between the k-points): 51 s on 4 vCPUs (AMD EPYC)."]}}